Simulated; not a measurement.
{"property": "capture of carriers at a defect's level", "host": "α-quartz SiO₂", "formula": "SiO2", "space_group": "P3_221", "defect": "an interstitial Cu", "symbol": "Cu_i", "level": "(+2/+1)", "series": ["Capture at the levels of Cu_i in α-quartz SiO₂", "Capture at the (+2/+1) level of Cu_i in α-quartz SiO₂, alone and with a neighbouring defect", "Capture at the (+2/+1) level of interstitials in α-quartz SiO₂", "Capture at the (+2/+1) level of interstitial Cu, in several hosts"], "method": "Every value is calculated by DFT, and not measured, in our plane-wave PAW DFT code. Each is under its method's name: the screened hybrid HSE06; DD-r²SCAN, which is r²SCAN with a share of 1/ε∞ = 0.417 of unscreened exact exchange; the middle-range hybrid HISS; or plain r²SCAN, whose gap is too narrow. The cell has 144 sites, on r²SCAN's lattice, with one mean-value k-point and smooth cutoffs centred on 510 eV (HSE06 and HISS) and 540 eV (DD-r²SCAN and r²SCAN). Each charge's start came from a search of many sites, shapes and spins in r²SCAN and HSE06, on an earlier build. HSE06 relaxed those starts. To find two states that a downhill path joins, one charge's structure is then given the other charge and relaxed. Each method relaxed both states at those spins, and followed each along the line through the minima, with closed shells kept unpolarised. Lower electronic states were searched for at both minima's structures, and not at the other points. The points take a looser SCF tolerance than the default, which moved a test's energy by under 0.2 meV. Where the carrier leaves its orbital on the defect, the difference of the two curves is extended as a straight line. Levels have Kumagai and Oba's correction (Phys. Rev. B 89, 195205), and count from that method's own band edges. The ions beyond the cell are added, as a second vibration that a point charge displaces, to the relaxation energies, Huang–Rhys factors, light, barriers and cross-sections. Cross-sections follow Alkauskas, Yan and Van de Walle (Phys. Rev. B 90, 075202), on each method's anharmonic curves. All take HSE06's electron–phonon coupling with the bands within 26 meV of the edge, uncorrected for the cell's charge, and a point charge's Sommerfeld factor at HSE06's harmonic mean mass. That analysis is by our own code. There is no spin–orbit coupling, dispersion term, vibrational entropy or narrowing of the gap by vibrations.", "lab_check": {"result": "This kind missed most of the marks that were set before it was compared with measurements. Only its levels passed. The figures are HSE06's, mostly for Si, Ge and GaN, and no gate oxide or silicon nitride was checked.", "levels": "Passed in HSE06 and DD-r²SCAN, and missed in the other two. 55 of 57 were found, and missed by 0.13 eV on average (10% of the gap), and by up to 0.67. DD-r²SCAN's missed by 0.13, HISS's by 0.18 and r²SCAN's by 0.28. Differences within a host missed by 0.14 eV, which is 90% of their mean size, though those over 0.2 eV had the right sign in 93% of pairs. The only three in oxides (Ga₂O₃ and ZnO) were all about 0.4 eV too shallow (34 to 71% of their depth). HSE06's gaps of GaN and AlN are 8% too narrow, and the other hybrids' 5 to 16% too wide. Oxides' gaps may be further off.", "relaxation_energies": "Missed. 20 were too large by 0.17 eV on average (53% of the measured mean), as an offset and not a factor, and the other hybrids' were larger still. In GaN about 0.07 eV of that comes from how the measured ones are defined. Changes within a host were good to 28%, and those over 0.1 eV had the right sign in 96% of pairs. Ten phonon energies were 37% too low, largely as they leave out the ions beyond the cell.", "light": "Missed. All 16 energies were too low, by 0.45 eV on average (17%; DD-r²SCAN's missed by 12% and HISS's by 11%) and by up to 1.3 in ZnO, though changes over 0.2 eV within a host all had the right sign. Ten widths in GaN were within 11% on average, but their order was unreliable.", "cross_sections": "Missed badly. 30 of 44 got a value. The 16 that release under three times their relaxation energy were off by a median factor of 10, and by up to 10⁵. The other 14 were off by a median factor of about 6,000, and by up to 10¹⁰ or more, nearly all too low, as were all 7 at attractive centres.", "barriers": "Missed. The cross-sections' own had a value for only 11, which missed by 0.02 eV on average, or as much as their size. Of the 16 classical barriers on the curves, 8 were under 0.1 eV, and the rest were 0.12 to 2.3 eV. So a high barrier or a small cross-section here doesn't show that the real capture is slow."}, "known_error": "A random sample, of 69 levels of 25 defects, was repeated in HSE06 in a cell about twice as large, at one k-point. In gaps over 2 eV the levels moved by 0.3% of the gap on average, the relaxation energies by 1.5% of their mean and the barriers by 5% of theirs. In narrower gaps those were 1.3%, 7% and 27%, the last mostly in a few cases. Cross-sections typically moved under twofold, but at worst by over 10⁵ (in Ge). By the later, fuller set of those repeats, about one in nine distances between the minima, and one in seven Huang–Rhys factors, moved by 10% or more. Searching 26 crossings in all coordinates changed their barriers by about 20% of their mean, and lowered 5 by over 0.1 eV. In a small cell, VASP's HSE06 repeated 172 sums of the two relaxation energies to 0.3% of their mean in the wider gaps, and to 0.5% in the narrower. In one more it ended in another electronic state, and was 55% higher. A barrier that rests on an extended curve is rough. Searching 61 defects again, with three times the random moves, found a lower state at 7 of their 183 stable charges (4%).", "definitions": "Q is the mass-weighted distance along the straight line from the higher charge's minimum (x = 0) to the lower's (x = 1). A charge's relaxation energy is its energy at the other's structure above its own minimum. Its phonon energy is from the cell's curvature along Q about that minimum, and its Huang–Rhys factor counts the phonons in its relaxation. A barrier on the curves is the least classical energy at which the two states meet, with the carrier at its band's edge. Tunnelling or a crossing off the line can make a real activation energy far lower, and a repulsive centre's field adds to it. Marcus's is (released − λ)²/4λ, for the mean relaxation energy λ, where the two are within twofold. A capture is inverted if it releases more than the final charge's relaxation energy. Light's energies are vertical ones, between the level and that band's edge. They're given where they lie in the gap and both charges keep the carrier on the defect, and don't show that it glows. A width is at half height, for a Gaussian. It takes one vibration along the line for all those in the cell, and so is narrower than they would give wherever soft and stiff ones both take part. A cross-section is for direct capture by many phonons alone, into one final structure, and is the coefficient over √(3kT/m), with the density-of-states mass. It leaves out capture through excited or hydrogen-like states, other vibrations, Auger capture and light, so a real one can be far larger. The carrier is taken to be in its band, though many oxides trap holes by themselves. A host's atom between the sites, with an empty site beside it, has sometimes just swung aside by about 1 Å, with its bonds whole. A small v is a vacancy.", "notes_with_values_in_HSE06_unless_they_name_another_method": ["Some of these results are doubtful; see the notes after them."], "band_gap_eV": {"HSE06": 7.82, "DD-r²SCAN": 10.58, "HISS": 8.97, "r²SCAN": 6.61}, "level_above_valence_band_eV": {"HSE06": 1.44, "DD-r²SCAN": 3.46, "HISS": 1.97, "r²SCAN": 0.59}, "distance_between_the_minima_u½Å": {"HSE06": 3.96, "DD-r²SCAN": 8.48, "HISS": 15.3, "r²SCAN": 3.88}, "longest_move_of_an_atom_Å": {"HSE06": 0.4, "DD-r²SCAN": 0.92, "HISS": 1.79, "r²SCAN": 0.41}, "part_of_each_relaxation_energy_from_ions_beyond_the_cell_eV": 0.33, "states": [{"charge": 2, "net_spin_μB": 1, "structure_in_HSE06": "One Cu lies between the sites, with 6 O at 1.89 to 2.45 Å.", "relaxation_is_a_rough_one_from_an_extended_curve_in": "r²SCAN", "relaxation_energy_eV": {"HSE06": 1.24, "DD-r²SCAN": 1.5, "HISS": 1.32, "r²SCAN": 1.07}, "phonon_energy_meV": {"HSE06": 25, "DD-r²SCAN": 17, "HISS": 17, "r²SCAN": 24}, "Huang_Rhys_factor": {"HSE06": 39.0, "DD-r²SCAN": 70.0, "HISS": 59.0, "r²SCAN": 33.0}}, {"charge": 1, "net_spin_μB": 0, "structure_in_HSE06": "One Cu lies between the sites, with 3 O at 1.92 to 2.48 Å.", "relaxation_energy_eV": {"HSE06": 1.29, "DD-r²SCAN": 1.39, "HISS": 1.4, "r²SCAN": 1.21}, "phonon_energy_meV": {"HSE06": 22, "DD-r²SCAN": 11, "HISS": 9, "r²SCAN": 22}, "Huang_Rhys_factor": {"HSE06": 46.0, "DD-r²SCAN": 100.0, "HISS": 120.0, "r²SCAN": 43.0}}], "electron_capture": {"reaction": "Cu_i(+2) + e⁻ → Cu_i(+1)", "centre": "attractive", "energy_released_eV": {"HSE06": 6.39, "DD-r²SCAN": 7.12, "HISS": 7.01, "r²SCAN": 6.01}, "barrier_rests_on_an_extended_curve_in": "DD-r²SCAN", "barrier_on_the_curves_eV": {"HSE06": "over 2.5", "DD-r²SCAN": "over 2.5", "HISS": "not found, as the level stops moving", "r²SCAN": "over 2.5"}, "Marcus's_barrier_eV": {"HSE06": "over 2.5", "DD-r²SCAN": "over 2.5", "HISS": "over 2.5", "r²SCAN": "over 2.5"}, "emitted_light_eV": {"HSE06": 5.1, "DD-r²SCAN": 5.73, "HISS": 5.61, "r²SCAN": 4.8}, "its_width_at_0_K_eV": {"HSE06": 0.59, "DD-r²SCAN": 0.52, "HISS": 0.5, "r²SCAN": 0.58}, "absorbed_light_that_frees_the_carrier_eV": {"HSE06": 7.63, "DD-r²SCAN": 8.62, "HISS": 8.32}, "doubts_on_the_cross_section": "In HSE06 the capture releases over three times its relaxation energy, where one vibration gives far too little, and other routes usually take over. An attractive centre often captures much faster through its hydrogen-like states.", "direct_multiphonon_cross_section_at_300_K_cm²": {"HSE06": "under 1e-24", "r²SCAN": "under 1e-24"}, "in_HSE06": {"coupling_eV_per_u½Å": 0.034, "coupling_taken_at": "Cu_i(+1)", "Sommerfeld_factor_at_300_K": 51.0}}, "hole_capture": {"reaction": "Cu_i(+1) + h⁺ → Cu_i(+2)", "centre": "repulsive", "energy_released_eV": {"HSE06": 1.44, "DD-r²SCAN": 3.46, "HISS": 1.97, "r²SCAN": 0.59}, "barrier_rests_on_an_extended_curve_in": "r²SCAN", "barrier_on_the_curves_eV": {"HSE06": 0.01, "DD-r²SCAN": "not found, as the level stops moving", "r²SCAN": 0.06}, "Marcus's_barrier_eV": {"HSE06": 0.01, "DD-r²SCAN": 0.7, "HISS": 0.07, "r²SCAN": 0.06}, "emitted_light_eV": {"HSE06": 0.2, "DD-r²SCAN": 1.96, "HISS": 0.65}, "its_width_at_0_K_eV": {"DD-r²SCAN": 0.51, "HISS": 0.48}, "absorbed_light_that_frees_the_carrier_eV": {"HSE06": 2.72, "DD-r²SCAN": 4.85, "HISS": 3.36, "r²SCAN": 1.8}, "doubts_on_the_cross_section": "The coupling along the line is very weak, as it is where symmetry forbids it, so other vibrations, or a band just past the edge, may carry the capture. A point charge overstates the repulsion of so heavy or weakly screened a carrier.", "direct_multiphonon_cross_section_at_300_K_cm²": {"HSE06": "under 1e-24", "r²SCAN": "under 1e-24"}, "in_HSE06": {"coupling_eV_per_u½Å": 0.001, "coupling_taken_at": "Cu_i(+2)", "Sommerfeld_factor_at_300_K": 4.2e-10}}, "agreement_between_methods": {"the_level_lies": {"in the gap's lower half": "HSE06, DD-r²SCAN, HISS and r²SCAN"}, "the_lower_barrier_on_the_curves_is": {"the hole's": "HSE06 and r²SCAN"}, "the_electron's_capture_is": {"inverted": "HSE06, DD-r²SCAN, HISS and r²SCAN"}, "the_hole's_capture_is": {"inverted": "HSE06, DD-r²SCAN and HISS", "not inverted": "r²SCAN"}, "range_of_λ_among_the_hybrids_as_percent_of_its_mean": 13}, "atoms_in_HSE06": {"orbital_that_takes_the_carrier": "By Löwdin's projections at x = 0.5 and one k-point, which can make like atoms differ, it has 76% on Cu1 (mostly d), and 0% on the half of the atoms that is furthest from the defect.", "bonds_and_near_distances_that_change_most_Å_from_+2_to_+1": ["O4–Cu1 2.255 → 2.673", "O3–Cu1 2.233 → 2.485", "O5–Cu1 2.396 → 2.622", "O6–Cu1 2.452 → 2.516", "O1–Cu1 1.888 → 1.932", "Si1–O4 1.672 → 1.629"], "columns": "atom | place at x = 0, in Å from the defect's middle | move to x = 1, in Å | moments at x = 0 and 1, in μB | Bader charges likewise", "nearest_atoms": ["Cu1 | 0.00 0.00 0.00 | -0.02 -0.07 0.15 | 0.78 0.00 | 1.34 0.74", "O1 | -1.64 0.89 -0.29 | -0.02 0.01 0.08 | 0.05 0.00 | -1.58 -1.63", "O2 | 1.61 -0.95 0.26 | 0.06 -0.02 -0.05 | 0.05 0.00 | -1.58 -1.63", "O3 | -1.34 -0.47 1.72 | -0.29 0.02 0.28 | 0.04 0.00 | -1.63 -1.67", "O4 | 0.28 -1.38 -1.76 | 0.17 -0.19 -0.25 | 0.03 0.00 | -1.63 -1.68", "O5 | 0.33 1.82 -1.53 | 0.02 0.10 0.00 | 0.01 0.00 | -1.65 -1.68", "O6 | 1.51 1.24 1.49 | 0.10 0.04 0.03 | 0.01 0.00 | -1.66 -1.67", "Si1 | -1.08 -1.76 -2.65 | 0.07 -0.03 -0.05 | 0.00 0.00 | 3.35 3.35", "O7 | -2.06 -2.16 3.74 | 0.00 -0.17 0.10 | 0.00 0.00 | -1.67 -1.67"]}, "curves_in_HSE06": {"columns": "x | Q in u½Å | the cell's energy in eV above its own minimum, of Cu_i(+2) | of Cu_i(+1). Brackets mark a point that the curve leaves out, as one charge's electrons are changing their state there or before it, and a dash one that wasn't obtained.", "points": ["-1.22 | -4.82 | 2.645 | 5.898", "-0.94 | -3.74 | 1.439 | 4.257", "-0.66 | -2.62 | 0.637 | 2.929", "-0.36 | -1.45 | 0.175 | 1.878", "0.00 | 0.00 | 0.000 | 0.956", "0.25 | 0.99 | 0.068 | 0.523", "0.50 | 1.98 | 0.255 | 0.228", "0.75 | 2.97 | 0.539 | 0.056", "1.00 | 3.96 | 0.908 | 0.000", "1.39 | 5.51 | 1.639 | 0.141", "1.81 | 7.16 | (2.593) | 0.613", "2.21 | 8.74 | (3.652) | 1.423", "2.60 | 10.31 | – | 2.624"]}, "host_crystal": {"primitive_cell_Å": ["4.9192 0.0000 0.0000", "-2.4596 4.2602 0.0000", "0.0000 0.0000 5.4160"], "supercell_matrix": [[-2, 1, 0], [-2, -3, 0], [2, 1, 2]], "nearest_image_Å": 13, "means_over_directions_in_r²SCAN": {"optical_permittivity": 2.4, "static_permittivity": 4.5, "mean_longitudinal_optical_phonon_meV": 124}, "masses_of_one_band_and_valley_in_HSE06": {"electron": {"density_of_states": 0.49, "harmonic_mean": 0.49}, "hole": {"density_of_states": 4.2, "harmonic_mean": 3.0}}}, "notes_on_the_results": {"notes_with_values_in_HSE06_unless_they_name_another_method": ["This Cu_i(+1) lies 0.03 eV above the lowest that was found at that charge. The level between the two charges' lowest states is at 1.41 eV from the valence band's edge.", "In DD-r²SCAN and HISS an atom ended over 0.25 Å from its start, so the values are for another structure than HSE06's.", "In DD-r²SCAN the level stops moving along the line before it reaches the valence band. An excited state, which an extended curve may follow, or other motions could still take it there, so this doesn't show that holes are captured slowly.", "In DD-r²SCAN and HISS an atom moves by over 0.6 Å, so one straight vibration describes the change only roughly.", "In HISS the level stops moving along the line before it reaches the conduction band. An excited state, which an extended curve may follow, or other motions could still take it there, so this doesn't show that electrons are captured slowly.", "A level that involves a strongly relaxed state can depend on the cell. "]}, "run_times": ["HSE06 relaxation and search for lower electronic states in our DFT code, 3 runs (145 atoms): 20 s each on one H100.", "HSE06 in our DFT code: both charges' relaxations, the points of both curves, and the searches for lower electronic states (145 atoms): 129 s on one H100.", "HSE06 relaxation of the perfect supercell, and band edges in the primitive cell, in our DFT code (144 atoms): 15 s on one H200.", "HSE06 electron–phonon couplings with the band edges in our DFT code (145 atoms): 118 s on one H100.", "DD-r²SCAN in our DFT code: both charges' relaxations, the points of both curves, and the searches for lower electronic states (145 atoms): 249 s on one H100.", "DD-r²SCAN relaxation of the perfect supercell, and band edges in the primitive cell, in our DFT code (144 atoms): 14 s on one H200.", "HISS in our DFT code: both charges' relaxations, the points of both curves, and the searches for lower electronic states (145 atoms): 317 s on one H100.", "HISS relaxation of the perfect supercell, and band edges in the primitive cell, in our DFT code (144 atoms): 24 s on one H200.", "r²SCAN in our DFT code: both charges' relaxations, the points of both curves, and the searches for lower electronic states (145 atoms): 452 s on 32 vCPUs (AMD EPYC).", "r²SCAN relaxation of the perfect supercell, and band edges in the primitive cell, in our DFT code (144 atoms): 10 s on 32 vCPUs (AMD EPYC)."]}